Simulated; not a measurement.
{"formula": "NdMg3", "space_group": "Fm-3m", "property": "plasma frequency and Fermi velocity", "method": {"name": "r²SCAN", "program": "Our DFT code and BoltzTraP2 26.3.1", "known_error": "In our tests on 28 metals, its plasma frequencies missed the measured ones by 13% in the median and were mostly too high, most of all in the magnets Fe and FeSn, at 1.7 and 2.6 times the measured."}, "notes": ["BoltzTraP2 interpolated the bands from 195 irreducible k-points. The sums over the Fermi surface are at 300 K, without spin–orbit coupling. The plasma frequency is Drude's, unscreened. All electrons are taken to have one mean free path λ, which isn't calculated. Correlations that make electrons heavier are left out.", "The remaining notes are on the crystal's structure and ground state.", "Nd is calculated as trivalent, with its 4f electrons held in the core, so their moment and levels are left out. Its PAW file is pslibrary's, regenerated with an added f projector that was set by agreement with VASP."], "values": {"plasma_frequency_eV": 4.35, "rms_fermi_velocity_1e5_m_per_s": 6.35, "resistivity_times_mean_free_path_1e-16_ohm_m2": 16.6}, "structure": {"cell": {"a": 7.403}, "sites": [["Nd", "4a", 0, 0, 0], ["Mg", "4b", 0.5, 0.5, 0.5], ["Mg", "8c", 0.25, 0.25, 0.25]], "relaxed_in": "r²SCAN", "starting_structure": "a measured one from the Crystallography Open Database"}, "ground_state": {"method": "r²SCAN", "program": "our DFT code", "energy_above_hull_meV_per_atom": 0, "magnetic_order_without_4f_moments": "none"}, "run_times": {"this_property": ["Our DFT code, r²SCAN single point with band energies, 5 runs (4 atoms, 432 k-points): from 5 s (bands at 35 k-points) to 13 s (bands at 320 k-points) on 4 vCPUs (AMD EPYC), summing to 45 s.", "BoltzTraP2, band interpolation and Boltzmann transport, 3 runs (4 atoms): from 5 s (3 bands, 73 irreducible k-points) to 7 s (2 bands, 35 irreducible k-points) on 4 vCPUs (Intel Xeon), summing to 18 s.", "Together these used 4.2 vCPU-minutes."]}}